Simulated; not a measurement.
{"formula": "KVSbI6", "space_group": "P312", "property": "refractive index and optical absorption", "method": {"name": "r²SCAN+U+rVV10 by independent particles, moved to HSE06's gap, without excitons, local fields, phonons or spin–orbit coupling", "program": "dft", "known_error": "We have no test on magnets, and in our tests on 54 other crystals with direct gaps over 1.2 eV, it missed the refractive index measured below the gap by 3% on average."}, "notes": ["In a magnet one shift for all transitions is crude, and those within an ion's own shell, which colour many such crystals, are missing. If p, d or f levels of Sb and I form a band edge, spin–orbit coupling mixes them, which can brighten a weak or forbidden transition, though not one that parity forbids.", "The onsets share the error of HSE06's gap. In our tests on 44 magnetic insulators of 3d metals, HSE06 missed the measured gap, mostly an edge of absorption, by 0.7 eV on average, and was usually too wide.", "The remaining notes are on the crystal's structure and ground state.", "In our tests on five chlorides and bromides, the gap in r²SCAN with a U was up to 1.5 eV too narrow.", "With spin–orbit coupling a gap in r²SCAN+U+rVV10 is usually too narrow, so it needn't be nearer the real one than the gap without.", "r²SCAN+U+rVV10 can choose the wrong magnetic order, or give one to a crystal that really has none."], "caution": "Some of these results are doubtful; see the notes after them.", "values": {"refractive_index_at_long_wavelengths": 2.28, "electronic_permittivity": 5.18, "refractive_index_at_589_nm": 2.49, "refractive_index_at_589_nm_by_polarisation": {"across c": 2.53, "along c": 2.39}, "birefringence_at_long_wavelengths": 0.094, "birefringence_at_589_nm": 0.14, "abbe_number": 6.2, "onset_of_direct_absorption_at_1_per_μm_eV": 2.78, "onset_above_band_gap_eV": 0.12, "onset_of_direct_absorption_at_10_per_μm_eV": 2.94, "direct_absorption_at_589_nm_per_μm": 0, "efficiency_of_an_ideal_solar_cell_0.5_μm_thick_by_direct_absorption_percent": 7.0}, "structure": {"cell": {"a": 7.578, "c": 7.412}, "sites": [["K", "1a", 0, 0, 0], ["V", "1d", "1/3", "2/3", 0.5], ["Sb", "1f", "2/3", "1/3", 0.5], ["I", "6l", 0.0162, 0.3747, 0.7288]], "relaxed_in": "r²SCAN+U+rVV10 (U = 1 eV on V)", "starting_structure": "a calculated one from the Alexandria database"}, "ground_state": {"method": "r²SCAN+U+rVV10", "program": "dft", "energy_above_hull_meV_per_atom": 43, "magnetic_order": "antiferromagnetic"}, "notes_on_the_results": {"notes": ["Every transition is moved up by 0.55 eV, which makes the least direct gap 2.77 eV, as in HSE06. The band gap in HSE06 is 2.66 eV, and without phonons nothing is absorbed between the two.", "The transition across r²SCAN+U+rVV10's least direct gap is weak: its Kane energy 2|p|²/m is 0.17 eV, as a mean over polarisations (0.16 across c and 0.18 along c). The first transition at that point whose mean Kane energy is 1 eV or more lies 0.56 eV higher.", "The polarisations' onsets lie close together: their spread, from where one reaches 1 per μm to where all do, is 0.02 eV.", "Up to 10 eV, the mean ε₂, smoothed by 0.1 eV, has peaks of 6.5 at 3.8 eV, 8.1 at 4.5 eV, 3.2 at 6.4 eV and 5.5 at 8.5 eV.", "Sunlight (AM1.5G) offers 4.4 mA/cm² above the band gap of 2.66 eV, of which a film 500 nm thick on a mirror, with no reflection at its front, absorbs 3.3 by direct transitions. With only the radiative loss of a perfect absorber with that gap, a film's efficiency would be 7.0%.", "The order of its spins splits polarisations that the given structure makes alike, so the spread of the onsets is unsure, and the birefringence may owe something to that order.", "Spin–orbit coupling, which is left out, narrows the band gap by an estimated 0.25 eV, and may move the onsets by as much. The Abbe number would be lower, with the edge so near to blue light.", "The remaining notes are on the crystal's structure and ground state.", "The spins lie 7.4 Å or more apart and hardly couple, so they would be paramagnetic at all but the lowest temperatures.", "The ground state's band edges weren't searched for again with spin–orbit coupling, so its gap with that may be too wide."]}, "run_times": {"this_property": ["HSE06 single point with band energies (18 atoms, 12 k-points, bands at 9 k-points, spin-polarised): 3.7 min on 32 vCPUs (Intel Xeon).", "r²SCAN+U+rVV10 single point with independent-particle optics (18 atoms, 90 k-points, 271 bands, k·p interpolation between the k-points, spin-polarised): 7.0 min on 16 vCPUs (Intel Xeon).", "r²SCAN+U+rVV10 single point with independent-particle optics (18 atoms, 90 k-points, 1 k-point for the optics, 50 empty bands, spin-polarised): 6.0 min on 16 vCPUs (Intel Xeon).", "Together these used 5.4 vCPU-hours."]}}